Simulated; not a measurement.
{"formula": "TiCu4Zn8", "space_group": "I4/mmm", "property": "magnetic moments under pressure", "method": {"name": "r²SCAN, from cells of slightly less and more volume with the shape and atoms relaxed, at 0 K", "program": "dft", "known_error": "In our tests of r²SCAN on three strongly magnetic metals, the net moment's fall with pressure was within 12% of the measured one in two of them, but three times too small in YFe₂, and in 29 crystals whose d ln m/d ln V was 1 or more, another meta-GGA found no magnetic order in half, and typically differed by a factor of two in the rest."}, "notes": ["The remaining notes are on the crystal's structure and ground state.", "r²SCAN can give a metal moments that are too large, or that the real one lacks, and can choose the wrong order."], "structure": {"cell": {"a": 8.483, "c": 4.884}, "sites": [["Ti", "2a", 0, 0, 0], ["Cu", "8f", 0.25, 0.25, 0.25], ["Zn", "8i", 0.3411, 0, 0], ["Zn", "8j", 0.2879, 0.5, 0]], "relaxed_in": "r²SCAN", "starting_structure": "a calculated one from the Alexandria database"}, "values": {"log_moment_slope_with_log_volume": 3.78, "hydrostatic_bulk_modulus_GPa": 115}, "ground_state": {"method": "r²SCAN", "program": "dft", "energy_above_hull_meV_per_atom": 41, "magnetic_order": "antiferromagnetic"}, "notes_on_the_results": {"notes": ["With 2% less and more volume (steps of 0.02 in ln V), and the shape and atoms relaxed, in the same magnetic order, the pressure changes by +2.41 and −2.18 GPa, which is a bulk modulus of 115 GPa. Each 1% of volume changes a by 0.30% and c by 0.39%.", "The integral of the spin density's size, which is 0.12 μB per atom, changes by −7.95% when squeezed and by +7.17% when stretched, so d ln m/d ln V is 3.78."]}, "run_times": {"this_property": ["r²SCAN relaxation in a fixed cell, 9 runs (26 atoms, 252 k-points, spin-polarised): from 59 s (2 steps) to 6.2 min (3 steps) on 16 vCPUs, summing to 29 min."]}}